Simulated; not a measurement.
{"formula": "In2MoO6", "space_group": "P4_2/mnm", "property": "point defect", "of": {"defect": "N on O's site", "site": ["O", "8j", 0.3118, 0.3118, 0.3505]}, "method": {"name": "r²SCAN supercell at one k-point, searched from several starting structures in PBEsol, relaxed in VASP, given its energies by single points in our DFT code, corrected for its size, and set against HSE06's band edges", "program": "VASP 6.6.1 for the supercells' structures, with our DFT code for their energies, our DFT code for the band edges and the permittivity, and pydefect 0.10.1 for the correction", "known_error": "Twenty-four acceptors' levels were 0.26 eV from measured ones on average, and mostly too deep; formation energies were 0.5 eV off for Schottky and Frenkel pairs, nearly all in halides, and a like calculation of neutral oxygen vacancies was 0.8 eV off. All those tests but the oxygen vacancies' had VASP's energies for the supercells, and not our DFT code's. The cells weren't relaxed again in our DFT code, which would usually change the energies only slightly. A capture's relaxation and emission peak are more sensitive to that."}, "notes": ["The remaining notes are on the crystal's structure and ground state.", "The gap in r²SCAN is typically 20 to 30% too narrow, by our tests."], "caution": "Some of these results are doubtful; see the notes after them.", "values": {"host_band_gap_eV": 2.32, "stable_charges": null, "transition_levels": [{"charges": "+3/+1", "above_valence_band_eV": null, "below_conduction_band_eV": null}, {"charges": "+1/-1", "above_valence_band_eV": null, "below_conduction_band_eV": null}], "formation_energy_with_fermi_level_at_valence_band_top_eV": {"+3": null, "+1": null, "0": 3.48, "-1": 4.79}, "formation_energy_with_fermi_level_in_mid_gap_eV": null, "growth_for_these_energies": {"favours_the_defect": "most", "chemical_potentials_from_elements_at_0_K_eV": {"N": -1.03, "O": -2.17}, "in_equilibrium_with": ["the phases into which the crystal would decompose, in its place", "N₂ gas at 1000 K and 1 bar", "solid In₂O₃ from the Materials Project", "solid In₂Mo₃O₁₂ from the Materials Project", "solid MoO₂ from the Materials Project"]}, "capture_of_a_carrier": {"charge_before": -1, "captures": "hole", "zero_phonon_line_eV": 1.31, "relaxation_energy_eV": null, "mean_phonon_energy_meV": null, "huang_rhys_factor": null, "classical_barrier_to_nonradiative_capture_eV": null, "emission_peak_if_radiative_eV": null, "emission_width_at_300_K_eV": null}}, "structure": {"cell": {"a": 4.815, "c": 9.549}, "sites": [["In", "4e", 0, 0, 0.3354], ["Mo", "2a", 0, 0, 0], ["O", "4f", 0.2827, 0.2827, 0], ["O", "8j", 0.3118, 0.3118, 0.3505]], "relaxed_in": "r²SCAN", "starting_structure": "a calculated one from the Alexandria database"}, "ground_state": {"method": "r²SCAN", "program": "our DFT code", "energy_above_hull_meV_per_atom": 79, "magnetic_order": "none"}, "notes_on_the_results": {"notes": ["Charges from +3 to −1 were calculated, in a supercell of 72 atoms whose images lie 9.6 Å apart. There, at one mean-value k-point, away from Γ, VASP relaxed 18 defect structures with PBEsol, and then, with r²SCAN, the best at each charge that the defect held. A relaxation stops, often at its first step in the second functional, once it is predicted to gain under 4 meV more in the first or 8 meV in the second, and that gain is counted. One that runs out of steps may have up to 50 meV left. The size correction (after Kumagai and Oba) uses a static permittivity of 38 to 40 by axis. Of two sites it is on the one that is lowest at a charge of −1, by 0.24 eV in PBEsol. Its other charges were started only there, and on another site its levels may differ.", "Aligned by the mean electrostatic potential, HSE06's valence-band top lies 0.74 eV below r²SCAN's, and its conduction-band bottom 0.24 eV above r²SCAN's, whose gap is 1.33 eV with the supercell's settings. Unless it is said below, a deep level stays put while those edges move, so its depth changes by that edge's shift.", "The formation energies and levels are from single points in our DFT code with r²SCAN, at the same k-point, on the structures that VASP relaxed: the perfect cell's and the defect's at charges of +3, +2, +1, 0 and −1, and also as the trapped electron distorts it. The elements' energies are our DFT code's too, as the chemical potentials are. The structures, the spins, the orbitals that decide which states count and the relaxation that follows a capture are VASP's. So are r²SCAN's own gap and band edges above, and the energy by which the perfect crystal traps a carrier, which therefore compares only roughly with the energies here.", "The level (+1/−1) isn't given: a further electron may well be held like the one before it, but this method can't show how deeply. The charge of −1 may not be stable at all, since the state at a charge of +1 may lie lower.", "At a charge of −1, it has 1 Mo at 1.76 Å and 2 In at 2.13 to 2.25 Å, where O had 1 Mo at 1.92 Å and 2 In at 2.13 to 2.19 Å. At a charge of +3, it has 2 O at 1.41 to 1.45 Å and 1 Mo at 2.10 Å, where O had 1 Mo at 1.92 Å and 2 In at 2.13 to 2.19 Å (of which 2 In are now 2.68 to 3.12 Å away), and lies 1.3 Å off the site, and one O atom has moved 0.8 Å towards the defect's site.", "These energies put the crystal 79 meV per atom above its competing phases of other formulas, so it is taken as level with them, which narrows the chemical potentials' range or fixes them.", "At a charge of −1 the defect can capture a hole from the valence-band top, which frees 1.31 eV. The energy that the atoms then give to phonons is uncertain, since before they move the captured carrier may lie partly in a band, so it isn't given, and nor is what follows from it. Any error in HSE06's gap passes into these energies. This capture is at the level (0/−1), 1.31 eV above the valence-band top and 1.00 eV below the conduction-band bottom. That isn't among the levels above, since the state at a charge of 0 misses being stable by 0.29 eV where it comes nearest. In that state, with one unpaired electron and 60% of the atoms' spin on one N, it has 1 Mo at 1.97 Å and 2 In at 2.14 to 2.26 Å, where O had 1 Mo at 1.92 Å and 2 In at 2.13 to 2.19 Å. The hole is taken from its band's edge, though by this method it first traps itself in this crystal, by 0.56 eV, which would lower the zero-phonon line by as much.", "There is only a bound on the energy at a charge of +1, so the levels on either side aren't settled, and nor is the energy in mid-gap.", "N₂ and O₂ are taken as no richer than at 1000 K and 1 bar, and all else is at 0 K. With the Fermi level near enough to the valence-band top its energy may be below zero, and if so it would form until it had pushed the Fermi level back. No growth is in equilibrium with so unstable a crystal. Its own atoms' chemical potentials are on average 0.08 eV higher than those that are used, and one element's may be many times that, which would shift the formation energies, but not the levels.", "No charge more positive than +3 was calculated, though it may reach one, so a level may be missing, and the formation energy too high. Only the nearest neighbours are listed, so longer bonds may be left out.", "At one or more charges, the potentials at the distant atoms, on which the correction for the supercell's size is aligned, disagree among themselves. So that correction is unusually uncertain there, and the values that it's likeliest to spoil aren't given.", "With two or more holes, this defect may have a lower structure than the search found, since the atoms around it can then bond or move in more ways than were tried. So the values that this is likeliest to change aren't given, and the others are for the structures that were found."]}, "run_times": {"this_property": ["Our DFT code, r²SCAN single point (18 atoms, 75 k-points): 8 s on 4 vCPUs (Intel Xeon 6975P-C).", "Our DFT code, HSE06 single point (18 atoms, 64 k-points): 39 s on 16 vCPUs (AMD EPYC).", "Our DFT code, r²SCAN single point with band energies (18 atoms, 108 k-points, bands at 4 k-points): 12 s on 4 vCPUs (AMD EPYC).", "Our DFT code, r²SCAN DFPT Γ-point phonons, permittivity and Born charges with their ground state (18 atoms, 100 k-points, further k-points of its own for the field's response): 76 s on 16 vCPUs (AMD EPYC).", "pydefect, finite-size charge corrections, 27 runs: 2 to 7 s each on 4 vCPUs, summing to 76 s.", "Our DFT code, r²SCAN single point, 7 runs (72 atoms, 1 k-point): from 15 s (charged cell) to 34 s (spin-polarised) on 4 vCPUs (Intel Xeon), summing to 2.5 min.", "Our DFT code, r²SCAN single point with band energies (18 atoms, 108 k-points, bands at 14 k-points): 36 s on 4 vCPUs (Intel Xeon).", "Its runs, timed or not, include those on the perfect crystal, and any on an element, but not those behind its hull of competing phases."]}}